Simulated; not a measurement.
{"subject": "Diffusion of one Cu adatom on Cu(111) with Co in a quarter of its top layer", "series": ["Adatoms on Cu(111) with Co in a quarter of its top layer, in which the adatom changes", "Cu adatoms on Cu(111), with a solute in a quarter of its top layer, in which the solute changes"], "substrate": "The cell has Co₄Cu₆₀ and one adatom, in 10.08 × 10.08 Å at 60°, and is 21.7 Å high. It was cut from the fcc crystal (a = 3.564 Å in PBEsol), with close-packed rows along x, and its lowest 32 atoms are held. The added element's arrangement is a chosen model, p(2×2), and wasn't compared with others, such as mixed, clustered or misfitted ones. In PBEsol the slab's moments of over 0.3 μB are all parallel. The clean slab was relaxed in each semilocal method, also from one random shake, which found nothing lower by over 0.02 eV. No other reconstruction was tried, whatever the real face does.", "method": {"PBEsol": "Plane-wave PAW in the DFT code, with a cutoff of 420 eV (the middle of a smooth one), 3 × 3 k-points centred on Γ, Gaussian smearing of 0.15 eV extrapolated to zero, and a dipole correction. Spin is collinear, with a free moment. Each site and saddle is converged to 0.03 eV/Å on DFT's own forces, and each saddle's DFT curvature along its path is negative or nearly zero, unless a doubt says otherwise. Forces had an SCF tolerance of 1e-6 eV an atom, which is looser than the default. Each energy had the default, and the program's search for lower electronic states. In a magnetic slab that search keeps the order of the slab's moments.", "r²SCAN+rVV10": "Converged in the same way at its own lattice constant (-0.1%), with a cutoff of 510 eV. Its points began at PBEsol's, and it had no search of its own for other sites or paths.", "RPBE": "Converged in the same way at its own lattice constant (+3.1%), with a cutoff of 420 eV. Its points began at PBEsol's, and it had no search of its own for other sites or paths.", "search": "The learned potential PET-OMat-S v1.0.0 and then PET-MAD-S v1.6.0, corrected to this case's 18 PBEsol points, proposed the structures. From 10 unlike places it found 4 sites and traced 6 paths between sites, and 6 exchanges with one surface atom, of which DFT followed the lowest if it came within about 0.6 eV of the hops. Every energy here is DFT's, but which sites a saddle joins, and the stability of each point in other directions, rest on that corrected potential. An exchange that DFT didn't follow can still end far below the adatom's lowest site.", "left_out": "The energies have no zero-point or thermal part, and no spin–orbit coupling. The cell is neutral, and the surface has no defects but those named."}, "known_errors": ["No measurement on a strained, capped, alloyed or partly covered metal was compared. Against 87 measured barriers on flat faces, mostly of metals, r²SCAN+rVV10's median error is 26% (0.08 eV), more often too high than too low, which misses our mark of 20%. Between cases that share an adatom or a substrate and differ by over 0.1 eV, it has the right order in 169 of 186 pairs, with a mean error of 47% of the mean difference. The measurements have errors too, and those of different laboratories sometimes differ severalfold. On the 67 that all three have, the median errors are 25% in r²SCAN+rVV10, 26% in PBEsol and 19% in RPBE.", "Against 26 measured adsorption energies of metal atoms, nearly all on metals, r²SCAN+rVV10's median error is 26% (0.53 eV; always guessing the measured median gives 15%), and it binds too strongly in 21. That misses our mark of 10%.", "A harder search from other starts, begun on another potential, was made for 24 random cases of this sort. It changed none of 31 barriers by over 0.03 eV, and 2 more had a value in only one of the searches. Rearranged structures are only met by chance, and it met one over 0.1 eV below the usual search's lowest in 1 of those cases. In one its lowest site was 1.6 eV (20%) higher.", "In 15 random cases on flat metals, two more layers with a finer k-mesh and more vacuum changed barriers by a mean of 0.01 eV (2% of their mean size) and at most 0.03 eV, and adsorption energies by a mean of 0.04 eV (1% or less of their mean size) and at most 0.14 eV. In 1 case the larger cell gave no barrier. In one more the two cells' lowest sites were unlike structures, 2.8 eV apart.", "In 11 random cases on flat metals, a wider cell changed barriers by a mean of 0.01 eV (3% of their mean size) and at most 0.07 eV, and adsorption energies by a mean of 0.04 eV (1% of their mean size) and at most 0.11 eV. In one more the two cells' lowest sites were unlike structures, 1.1 eV apart."], "meanings": "An adsorption energy is from the clean slab and the free atom, and is negative where the atom binds. A barrier for hopping is the highest saddle on the lowest route that was found from the adatom's lowest site to a copy of it, less that site's energy. A structure counts as rearranged, and not as a site, if an atom of the slab has left its place, or if the adatom lies over 2 Å below where it would touch the slab from above (by covalent radii).", "doubts": ["Some of these results are doubtful; see the notes after them."], "energies_eV": {"barrier for hopping, in the easiest direction": {"PBEsol": 0.191, "r²SCAN+rVV10": 0.006, "RPBE": 0.12}, "adsorption energy": {"PBEsol": -3.237, "r²SCAN+rVV10": -3.274, "RPBE": -2.462}}, "agreement_between_methods": ["The barrier for hopping spans 0.185 eV among these 3 methods, or 175% of their mean size.", "The adsorption energy spans 0.812 eV among these 3 methods, or 27% of their mean size.", "They agree on the sign of each energy that more than one of them gives."], "rates_per_second": {"about": "At 25, 100, 250 and 400 °C, for crossing one copy of that saddle from the site that its barrier counts from, by transition-state theory with no tunnelling or recrossing. Every method takes PBEsol's prefactors, which treat the adatom alone, on a held slab, as a quantum harmonic oscillator. The prefactors haven't been checked against measurements, and an error of 0.1 eV in a barrier changes a rate 49-fold at 25 °C and 5.6-fold at 400 °C.", "hopping, in the easiest direction": {"prefactor": "1.9e12, 1.9e12, 1.9e12, 1.9e12 (from vibrations of 2.3, 3.0 and 5.9 THz at the site, and 3.7 and 5.8 THz across the saddle)", "note": "The barrier is under 3 kT from 25 °C in r²SCAN+rVV10, and from 250 °C in RPBE. The motion is then no longer by separate hops, and the rate is only a scale.", "PBEsol": "1.1e9, 5.1e9, 2.8e10, 7.2e10", "r²SCAN+rVV10": "1.5e12, 1.6e12, 1.7e12, 1.7e12", "RPBE": "1.8e10, 4.6e10, 1.3e11, 2.4e11", "fastest_over_slowest": "1.3e3, 3.2e2, 61, 24"}}, "routes_in_PBEsol": {"barrier for hopping, in the easiest direction": "Routes of this height span the whole plane. On the corrected potential one of them has 4 moves, of 1.2, 1.2, 1.7 and 1.7 Å, and advances by (5.0, 0.0) Å."}, "sites_and_saddles_in_PBEsol": {"lowest site": {"place": "0.2 Å from an hcp hollow (above an atom of the second layer)", "nearest_neighbours_A": "1 Co at 2.28, 2 Cu at 2.39", "height_over_the_clean_slab's_outermost_atom_A": 1.78, "most_displaced_atom_of_the_slab": "Co, by 0.07 Å", "adatom's_Bader_charge_e": 0.04, "adatom's_Hirshfeld_moment_muB_along_the_top_layer's": -0.03, "change_in_the_work_function_eV": -0.37, "atoms_around_the_adatom_A": "Cu 0.00 0.00 0.00; Co 1.08 0.62 -1.90; Cu -1.50 0.60 -1.75; Cu -0.23 -1.60 -1.75; Cu -0.21 2.77 -1.74; Cu 2.29 -1.57 -1.74; Cu -2.75 -1.59 -1.77; Cu -0.22 -0.13 -3.83; Cu 3.56 0.60 -1.77; Cu 2.30 2.79 -1.77"}, "saddle of the hop": {"energy_over_the_lowest_site_eV": 0.191, "place": "a bridge", "nearest_neighbours_A": "2 Cu at 2.29, 1 Cu at 2.60", "height_over_the_clean_slab's_outermost_atom_A": 1.77, "most_displaced_atom_of_the_slab": "Co, by 0.12 Å", "adatom's_Bader_charge_e": 0.05, "adatom's_Hirshfeld_moment_muB_along_the_top_layer's": 0.0, "change_in_the_work_function_eV": -0.38, "adatom's_rough_share_of_the_motion_along_the_path": 0.94, "atoms_around_the_adatom_A": "Cu 0.00 0.00 0.00; Cu -0.83 -1.08 -1.85; Cu 0.52 1.26 -1.85; Cu 1.70 -0.98 -1.70; Co -1.98 1.14 -1.74; Co 0.48 -3.21 -1.82; Co 3.02 1.19 -1.82; Cu -3.32 -1.01 -1.78; Cu -0.78 3.38 -1.77; Cu -0.78 0.45 -3.83"}, "other site 1": {"energy_over_the_lowest_site_eV": 0.009, "place": "0.2 Å from an fcc hollow (above no atom of the second layer)", "nearest_neighbours_A": "1 Co at 2.28, 1 Cu at 2.38, 1 Cu at 2.39", "height_over_the_clean_slab's_outermost_atom_A": 1.78, "most_displaced_atom_of_the_slab": "Co, by 0.06 Å", "adatom's_Bader_charge_e": 0.04, "adatom's_Hirshfeld_moment_muB_along_the_top_layer's": 0.04, "change_in_the_work_function_eV": -0.36, "atoms_around_the_adatom_A": "Cu 0.00 0.00 0.00; Co 1.10 -0.64 -1.89; Cu -0.20 1.59 -1.76; Cu -1.48 -0.63 -1.76; Cu 2.30 1.55 -1.73; Cu -0.20 -2.78 -1.73; Cu -2.73 1.57 -1.77; Cu 3.58 -0.63 -1.78; Cu 2.33 -2.80 -1.78; Cu 1.06 0.84 -3.83; Cu -0.20 -1.35 -3.83; Cu -1.46 0.84 -3.82"}}, "clean_surface": {"work_function_eV": {"PBEsol": 4.97, "r²SCAN+rVV10": 4.96, "RPBE": 4.58}, "top_layer's_d_band_centre_from_the_Fermi_level_eV": {"PBEsol": {"Co": -1.06, "Cu": -2.46}}, "largest_Hirshfeld_moment_of_an_atom_muB": {"PBEsol": 1.55, "r²SCAN+rVV10": 1.91, "RPBE": 1.76}}, "free_atom": {"moment_muB": {"PBEsol": 1.0, "r²SCAN+rVV10": 1.0, "RPBE": 1.0}}, "notes_on_the_results": {"doubts": ["For the lowest site and other site 1, the program warned in PBEsol that it couldn't confirm the electronic state as the lowest.", "For the other site 1, the program warned in RPBE that it couldn't confirm the electronic state as the lowest."]}, "run_times": ["r²SCAN+rVV10 relaxation of a bulk metal in the DFT code (1 atoms): 8 s on 8 vCPUs (AMD EPYC).", "r²SCAN+rVV10 relaxation of a clean slab (64 atoms): 3,231 s on 16 vCPUs (AMD EPYC).", "PBEsol relaxation of a bulk metal in the DFT code (1 atoms): 7 s on 8 vCPUs (AMD EPYC).", "PBEsol relaxation of a clean slab, 2 runs (64 atoms): 38 to 517 s each on 16 vCPUs (AMD EPYC).", "search for sites and paths on the learned potential PET-OMat-S v1.0.0 (65 atoms): 118 s on 8 vCPUs (Intel Xeon).", "PBEsol single points that steer the search in the DFT code, 5 runs (65 atoms): 41 to 92 s each on 16 vCPUs (AMD EPYC).", "search for sites and paths on the learned potential PET-MAD-S v1.6.0, corrected to the DFT points so far, 4 runs (65 atoms): 117 to 431 s each on 8 vCPUs (AMD EPYC, Intel Xeon).", "PBEsol points that settle a minimum, and its search for lower states, in the DFT code, 2 runs (65 atoms): 801 to 810 s each on 16 vCPUs (AMD EPYC).", "PBEsol points that settle a saddle, and its search for lower states, in the DFT code, 2 runs (65 atoms): 564 to 999 s each on 16 vCPUs (AMD EPYC).", "PBEsol single point of a clean slab, with the search for lower states, in the DFT code (64 atoms): 455 s on 16 vCPUs (AMD EPYC).", "PBEsol states of a free atom in the DFT code (1 atoms): 11 s on 8 vCPUs (AMD EPYC).", "PBEsol single points for the adatom's vibrations in the DFT code, 2 runs (65 atoms): 167 to 193 s each on 16 vCPUs (AMD EPYC).", "r²SCAN+rVV10 single point of a clean slab, with the search for lower states, in the DFT code (64 atoms): 2,646 s on 16 vCPUs (AMD EPYC).", "r²SCAN+rVV10 states of a free atom in the DFT code (1 atoms): 30 s on 8 vCPUs (AMD EPYC).", "r²SCAN+rVV10 points that settle a minimum, and its search for lower states, in the DFT code, 2 runs (65 atoms): 1,892 to 4,964 s each on 16 vCPUs (AMD EPYC).", "r²SCAN+rVV10 points that settle a saddle, and its search for lower states, in the DFT code (65 atoms): 2,828 s on 16 vCPUs (AMD EPYC).", "RPBE relaxation of a bulk metal in the DFT code (1 atoms): 6 s on 8 vCPUs (AMD EPYC).", "RPBE relaxation of a clean slab, 2 runs (64 atoms): 41 to 1,296 s each on 16 vCPUs (AMD EPYC).", "RPBE single point of a clean slab, with the search for lower states, in the DFT code (64 atoms): 1,480 s on 16 vCPUs (AMD EPYC).", "RPBE states of a free atom in the DFT code (1 atoms): 11 s on 8 vCPUs (AMD EPYC).", "RPBE points that settle a minimum, and its search for lower states, in the DFT code, 2 runs (65 atoms): 2,429 to 2,906 s each on 16 vCPUs (AMD EPYC).", "RPBE points that settle a saddle, and its search for lower states, in the DFT code (65 atoms): 2,580 s on 16 vCPUs (AMD EPYC)."]}